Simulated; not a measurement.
{"formula": "AgCl", "space_group": "Fm-3m", "property": "relaxed structure and ground state", "method": {"name": "vdW-DF2", "program": "VASP 6.6.1", "in_general": "The crystal is relaxed with density functional theory in VASP, a plane-wave PAW code, using vdW-DF2, a nonlocal van der Waals functional, with spin. DFT starts from a learned potential's guess (PET-MAD or PET-OMat) where that lies near the starting structure, and from the starting structure too where the guess goes far. A few collinear magnetic orders are tried wherever a moment survives, and the relaxation keeps the starting symmetry unless such an order lowers it. All this is at 0 K, for perfectly ordered crystals, without zero-point energy, spin–orbit coupling or a Hubbard U. VASP gives the energies, forces and stresses, and our own optimiser moves the atoms and the cell, with the stress corrected for the finite cutoff."}, "values": {"volume_Å3_per_atom": 24.2, "density_g_per_cm3": 4.92, "formation_energy_eV_per_atom": -0.722, "band_gap_eV": 0.93, "least_direct_gap_eV": 2.58, "magnetic_order": "none"}, "structure": {"cell": {"a": 5.785}, "sites": [["Ag", "4a", 0, 0, 0], ["Cl", "4b", 0.5, 0.5, 0.5]], "relaxed_in": "vdW-DF2", "starting_structure": "a measured one from the Crystallography Open Database", "before_relaxation": {"space_group": "Fm-3m", "cell": {"a": 5.546}, "sites": [["Ag", "4a", 0, 0, 0], ["Cl", "4b", 0.5, 0.5, 0.5]]}}, "measured": ["Measured at an unlisted temperature: a = 5.546 Å (Hull and Keen, Physical Review B, 1999; COD 9011666). The relaxed volume is 13.5% larger."], "notes_on_the_results": {"notes": ["Relaxed AgCl: space group Fm-3m, 2 atoms in the primitive cell, 24.20 Å³ per atom, 4.92 g/cm³", "Neighbours: Ag has 6 Cl at 2.89 Å [AgCl₆ octahedron]. Cl has 6 Ag at 2.89 Å.", "Formation energy: −0.722 eV per atom, from fcc Ag (space group Fm-3m) and Cl₂ molecules.", "Magnetism: no moments. No lower state came from starting with parallel or opposed spins.", "Band gap (vdW-DF2): 0.93 eV, indirect, from L to Γ. The least direct gap is 2.58 eV, at a point near k = (0.09, 0.08, 0.01). Here k is in the reciprocal axes of the conventional cell."]}, "run_times": {"this_calculation": ["VASP, vdW-DF2 single point, 5 runs: from 10 s (2 atoms, 432 k-points) to 22 s (4 atoms, 64 k-points, spin-polarised, light settings) on 16 vCPUs, summing to 78 s.", "The learned potential PET-OMat, finite-difference Hessian to precondition DFT's relaxation (2 atoms): 8 s on 4 vCPUs (AMD EPYC).", "VASP, vdW-DF2 relaxation (2 atoms, 5×5×5 k-mesh, 3 steps): 20 s on 16 vCPUs (AMD EPYC).", "VASP, vdW-DF2 single point with band energies (2 atoms, 432 k-points, bands at 153 k-points): 25 s on 16 vCPUs (AMD EPYC).", "Together these used 33 vCPU-minutes."]}}